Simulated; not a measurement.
{"formula": "PbTi2O6", "space_group": "C2/m", "property": "point defect", "of": {"defect": "Sb on Pb's site"}, "method": {"name": "r²SCAN supercell at one k-point, searched from several starting structures in PBEsol, relaxed in VASP, given its energies by single points in our DFT code, corrected for its size, and set against HSE06's band edges", "program": "VASP 6.6.1 for the supercells' structures, with our DFT code for their energies, our DFT code for the band edges and the permittivity, and pydefect 0.10.1 for the correction", "known_error": "Twenty donors' levels were 0.15 eV from measured ones on average, but the seven deeper than 0.1 eV were 0.4 off and the worst 1.4; formation energies were 0.5 eV off for Schottky and Frenkel pairs, nearly all in halides, and a like calculation of neutral oxygen vacancies was 0.8 eV off. All those tests but the oxygen vacancies' had VASP's energies for the supercells, and not our DFT code's. The cells weren't relaxed again in our DFT code, which would usually change the energies only slightly."}, "notes": ["Charges from +1 to −1 were calculated, in a supercell of 72 atoms whose images lie 9.8 Å apart. There, at one mean-value k-point, away from Γ, VASP relaxed ten defect structures with PBEsol, and then, with r²SCAN, the best at each charge that the defect held. A relaxation stops, often at its first step in the second functional, once it is predicted to gain under 4 meV more in the first or 8 meV in the second, and that gain is counted. One that runs out of steps may have up to 50 meV left. The size correction (after Kumagai and Oba) uses a static permittivity of 19 to 50 by axis.", "Only the nearest neighbours are listed, so longer bonds may be left out.", "The remaining notes are on the crystal's structure and ground state.", "The gap in r²SCAN is typically 20 to 30% too narrow, by our tests."], "caution": "Some of these results are doubtful; see the notes after them.", "values": {"host_band_gap_eV": 2.22, "stable_charges": null, "transition_levels": [{"charges": "+1/0", "above_valence_band_eV": null, "below_conduction_band_eV": null}], "formation_energy_with_fermi_level_at_valence_band_top_eV": {"+1": -1.05, "0": null}, "formation_energy_with_fermi_level_in_mid_gap_eV": 0.06, "growth_for_these_energies": {"chemical_potentials_from_elements_at_0_K_eV": {"Sb": -5.51, "Pb": -2.77}, "in_equilibrium_with": ["the phases into which the crystal would decompose, in its place", "solid PbO₂ from the Materials Project", "solid TiO₂ from the Materials Project", "solid PbTi₃O₇ from the Materials Project", "solid Pb₄Ti₂Sb₂O₁₃ from the Materials Project"]}, "unpaired_electrons": {"+1": 0, "0": 1}}, "structure": {"cell": {"a": 9.827, "b": 3.657, "c": 6.711, "beta": 115.84}, "sites": [["Pb", "2a", 0, 0, 0], ["Ti", "4i", 0.177, 0, 0.6155], ["O", "4i", 0.0156, 0, 0.6932], ["O", "4i", 0.2899, 0, 0.4145], ["O", "4i", 0.3484, 0, 0.8946]], "relaxed_in": "r²SCAN", "starting_structure": "a calculated one, made by putting other elements into a structure from the Materials Project or the Crystallography Open Database and relaxing it with the learned potential PET-OMat"}, "ground_state": {"method": "r²SCAN", "program": "our DFT code", "energy_above_hull_meV_per_atom": 17, "magnetic_order": "none"}, "notes_on_the_results": {"notes": ["Aligned by the mean electrostatic potential, HSE06's valence-band top lies 0.57 eV below r²SCAN's, and its conduction-band bottom 0.27 eV above r²SCAN's, whose gap is 1.38 eV with the supercell's settings. These values leave out spin–orbit coupling, which widens the ground state's gap by 0.02 eV. Unless it is said below, a deep level stays put while those edges move, so its depth changes by that edge's shift.", "The formation energies and levels are from single points in our DFT code with r²SCAN, at the same k-point, on the structures that VASP relaxed: the perfect cell's and the defect's at charges of +1, 0 and −1. The elements' energies are our DFT code's too, as the chemical potentials are. The structures, the spins, the orbitals that decide which states count and the relaxation that follows a capture are VASP's. So are r²SCAN's own gap and band edges above.", "At a charge of +1, it has 6 O at 2.00 to 2.06 Å, where Pb had 6 O at 2.13 to 2.27 Å. At a charge of −1, it has 6 O at 2.01 Å, where Pb had 6 O at 2.13 to 2.27 Å.", "By these energies the crystal can't form from O₂ at 1000 K and 1 bar (−1.10 eV for O), so, of the growths that its competing phases allow, the one that needs the least of that gas is taken, whether or not it is the best. These energies put the crystal 17 meV per atom above its competing phases of other formulas, which is within the functional's error, so it is taken as level with them, which narrows the chemical potentials' range or fixes them.", "At a charge of −1 the defect can capture a hole from the valence-band top, which frees 1.47 eV. Its luminescence isn't settled, since its level (0/−1) turns on whether one of its orbitals moves with a band edge, which is in doubt, so these numbers are only for information. The atoms then move, by 1.3 amu^½ Å in mass-weighted distance, and give 0.38 eV to phonons, so the emission peaks at 1.09 eV. Of that relaxation, 0.16 eV is the correction for the cell's size, mostly for the ions' polarisation beyond it. The motion and its forces are only those within the cell. By the forces that set off that motion, the phonons' mean energy is 65 meV, and so the Huang–Rhys factor is 5.9. That makes the band 0.37 eV wide at half its height in the cold, and 0.40 eV at 300 K. The two states' parabolas cross 0.77 eV up, which is the classical barrier to capture without light. Any error in HSE06's gap passes into these energies. This capture is at the level (0/−1), 1.47 eV above the valence-band top and 0.76 eV below the conduction-band bottom. That isn't among the levels above, since the state at a charge of 0 misses being stable by 0.33 eV where it comes nearest. In that state, with one unpaired electron, it has 6 O at 2.02 Å, where Pb had 6 O at 2.13 to 2.27 Å.", "The charge 0 misses being stable by 0.33 eV. But its electron is taken to move with the conduction-band bottom from r²SCAN to HSE06, which adds 0.27 eV, while those at −1 aren't, in much the same structure. So it may be stable, and its energy and levels aren't settled. Whether a charge more negative than 0 is stable isn't known, since that turns on an energy that this method can't give.", "These numbers aren't settled, and are only for information. The charges that came out stable are +1 and −1. With the Fermi level at the valence-band top, the formation energy came out at 1.08 eV at a charge of 0 and 2.54 eV at −1. Counted from the valence-band top, the runs put the level (+1/−1) at 1.80 eV.", "With the Fermi level less than 1.05 eV above the valence-band top its energy is below zero, so it would form until it had pushed the Fermi level back."]}, "run_times": {"this_property": ["Our DFT code, r²SCAN single point, 5 runs: from 9 s (9 atoms, 100 k-points) to 90 s (72 atoms, 1 k-point, spin-polarised) on 4 vCPUs (Intel Xeon), summing to 3.5 min.", "Our DFT code, HSE06 single point with band energies (9 atoms, 144 k-points, bands at 1 k-point): 53 s on 16 vCPUs (AMD EPYC).", "Our DFT code, r²SCAN single point with band energies (9 atoms, 225 k-points, bands at 4 k-points): 12 s on 4 vCPUs (AMD EPYC).", "Our DFT code, r²SCAN DFPT Γ-point phonons, permittivity and Born charges with their ground state (9 atoms, 144 k-points, further k-points of its own for the field's response): 31 s on 16 vCPUs (AMD EPYC).", "pydefect, finite-size charge corrections, 11 runs: 2 to 3 s each on 4 vCPUs (Intel Xeon), summing to 27 s.", "Its runs, timed or not, include those on the perfect crystal, and any on an element, but not those behind its hull of competing phases."]}}